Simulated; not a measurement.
{"formula": "ZrPd3", "space_group": "P6_3/mmc", "property": "relaxed structure and ground state", "method": {"name": "PBEsol", "program": "VASP 6.6.1", "in_general": "The crystal is relaxed with density functional theory in VASP, a plane-wave PAW code, using PBEsol, a GGA functional, with spin. DFT starts from a learned potential's guess (PET-MAD or PET-OMat) where that lies near the starting structure, and from the starting structure too where the guess goes far. A few collinear magnetic orders are tried wherever a moment survives, and the relaxation keeps the starting symmetry unless such an order lowers it. All this is at 0 K, for perfectly ordered crystals, without zero-point energy, spin–orbit coupling, a Hubbard U or long-range dispersion forces. VASP gives the energies, forces and stresses, and our own optimiser moves the atoms and the cell, with the stress corrected for the finite cutoff."}, "structure": {"cell": {"a": 5.603, "c": 9.204}, "sites": [["Zr", "2a", 0, 0, 0], ["Zr", "2c", "1/3", "2/3", 0.25], ["Pd", "6g", 0.5, 0, 0], ["Pd", "6h", 0.8303, 0.6606, 0.25]], "relaxed_in": "PBEsol", "starting_structure": "a measured one from the Crystallography Open Database", "before_relaxation": {"space_group": "P6_3/mmc", "cell": {"a": 5.612, "c": 9.235}, "sites": [["Zr", "2a", 0, 0, 0], ["Zr", "2c", "1/3", "2/3", 0.25], ["Pd", "6g", 0.5, 0, 0], ["Pd", "6h", 0.833, 0.666, 0.25]]}}, "values": {"volume_Å3_per_atom": 15.64, "density_g_per_cm3": 10.9, "formation_energy_eV_per_atom": -0.868, "band_gap_eV": 0.0, "magnetic_order": "none"}, "measured": ["Measured at an unlisted temperature: a = 5.612 Å and c = 9.235 Å (Transactions of the Metallurgical Society of AIME 215, 976, 1959; COD 1523504). The relaxed volume is 0.7% smaller. In the measured cell, the relaxed fractional coordinates put every atom within 0.03 Å of its measured place."], "notes_on_the_results": {"notes": ["Relaxed ZrPd₃: space group P6_3/mmc, 16 atoms in the primitive cell, 15.64 Å³ per atom, 10.90 g/cm³", "Neighbours: Zr1 has 12 Pd (6 at 2.80 and 6 at 2.83 Å) [cuboctahedron]. Zr2 has 12 Pd (6 at 2.80 and 6 at 2.81 Å) [anticuboctahedron]. Pd1 has 4 Zr (2 at 2.80 and 2 at 2.81 Å) and 8 Pd at 2.80 Å [cuboctahedron]. Pd2 has 8 Pd (2 at 2.75, 4 at 2.80 and 2 at 2.85 Å) and 4 Zr (2 at 2.80 and 2 at 2.83 Å) [anticuboctahedron]. The shortest Zr–Zr distance is 3.97 Å.", "Formation energy: −0.868 eV per atom, from hcp Zr (space group P6_3/mmc) and fcc Pd (space group Fm-3m, ferromagnetic in PBEsol, unlike the real metal).", "Magnetism: no moments. No lower state came from starting with parallel spins.", "Band gap (PBEsol): none, so it is a metal. Its electrons could fill whole bands, but these overlap the next by at least 1.01 eV. The density of states at the Fermi level, averaged over about 0.1 eV, is 0.21 per eV per atom."]}, "run_times": {"this_calculation": ["VASP, PBEsol single point, 4 runs (16 atoms): from 49 s (144 k-points, light settings) to 3.4 min (245 k-points) on 32 vCPUs, summing to 8.0 min.", "The learned potential PET-OMat, finite-difference Hessian to precondition DFT's relaxation (16 atoms): 8 s on 4 vCPUs (AMD EPYC).", "VASP, PBEsol relaxation (16 atoms, 108 k-points, 3 steps): 3.9 min on 32 vCPUs (AMD EPYC).", "VASP, PBEsol single point with band energies (16 atoms, 245 k-points, bands at 64 k-points): 3.0 min on 32 vCPUs (Intel Xeon).", "Together these used 7.9 vCPU-hours."]}}